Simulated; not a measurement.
{"material": "amorphous SiO₂/largely crystalline HfO₂ with an oxide layer of 50% La and 50% Sm", "family": "dipole layers between amorphous silica and largely crystalline hafnia", "design": {"dopant": "La", "codopant": "Sm", "share": 50}, "added_cations_1e14_per_cm2": {"La": 3.63, "Sm": 3.63}, "method": "Learned potentials made this structure. NEP89 quenched the two films, and PET-MAD relaxed them, and then, with every mass set to 25 u, melted the middle of the stack at 5000 K, held it at 3200 K for 4.5 ps, cooled it to 1400 K in 9 ps and then to 100 K, and relaxed it. r²SCAN in our DFT code at 500 eV (PAW, Γ point, dipole correction) then relaxed it for up to 12 steps, towards 0.12 eV/Å. Atoms tagged 0 stayed where the potentials put them, and those tagged 2 moved as one body. The undoped stacks' and crystalline oxides' values were calculated beforehand in our DFT code, with the same PAW files. A threshold shift is the vacuum step of a blank, which is the same stack with a layer of HfO₂, less this stack's. The learned potential is poor for open 4f shells, so it melted Y in place of Sm, and only the DFT relaxation tells the two apart. There Sm is trivalent, with its 4f electrons held in the core, so their levels are left out of the gap.", "check_against_measurements": "This method missed its check: for six elements, differences between mean shifts were 0.32 V off, where 0.25 was allowed and predicting no change gives 0.44. That supports a large change's direction, and not its size. The other quantities are unchecked. No measured shift was compared for Sm.", "limits": "There is no silicon channel, gate metal or fixed charge, and the layer was put at the interface by hand. The potentials have no explicit long-range electrostatics. PET-MAD's energies favour large dipoles more than r²SCAN's do, so it probably exaggerates differences between layers. The slab's free faces can set its gap. The melt's height is fixed by an assumed volume for each oxide, which the added thickness mostly repeats.", "note": "This is one small glass. Its step scatters from glass to glass by 0.6 to 1.2 V, depending on the layer, so only the mean of many is a prediction. A state's shares are as our DFT code divides it among the atoms, and another division would give other shares.", "caution": "Some of these results are doubtful; see the notes after them.", "zero_of_the_shifts": "The blank only adds HfO₂ to HfO₂, which should shift nothing, yet its vacuum step lies 0.26 ± 0.05 V from that of the stack with no layer, for an unknown cause. So the zero of these shifts is unsure by about that much, and those from the blank were mostly more negative than the measured ones.", "threshold_shift_of_all_cells_V": {"mean": -0.546, "standard_error": 0.072, "cells": 128, "mean_from_the_stack_with_no_layer": -0.282}, "r2SCAN": {"vacuum_step_hafnia_less_silica_eV": -1.399, "slab_gap_eV": 3.672, "highest_filled_state_shares": {"Si": 0.01, "O": 0.95, "Hf": 0.02, "Sm": 0.01, "La": 0.01}, "lowest_empty_state_shares": {"Si": 0.0, "O": 0.45, "Hf": 0.54, "Sm": 0.01, "La": 0.0}, "threshold_shift_V": 0.438, "largest_force_left_eV_per_angstrom": 0.073, "dopants": {"La": {"effective_coordination_number": 5.17, "oxygen_bond_angstrom": 2.424, "share_of_its_oxygens_on_Si": 0.61, "share_of_its_oxygens_on_Hf": 0.44}, "Sm": {"effective_coordination_number": 5.08, "oxygen_bond_angstrom": 2.308, "share_of_its_oxygens_on_Si": 0.12, "share_of_its_oxygens_on_Hf": 0.76}}, "Si_O_Si_bridges": 41, "oxygens_on_one_Si": 14, "O_O_bonds": 0}, "structure_from_the_learned_potentials": {"cell_angstrom": [10.5, 10.5, 29.0], "elements": "Si O Si O O Si Si O Si O O O O Si O Si O O O O Si O Si O O Si Si Si O O O O Si O O Si O O O Si O O O Si O Si O O O O O O O Si Si O O O O O O O Si Si Si O Si O O Si O O Hf Hf Hf Hf Hf O O O Hf Hf O Hf Hf O O O O O O Hf O O O O O O Hf Hf O Hf O O O O O O Hf O O O Hf O Hf O Hf Hf O O O O O Hf O Hf O O O O O Hf Hf O Hf Hf O O O O O O O O Sm O O O La Sm O Sm La O O O La O O O O La O Sm", "tags": "11110010100100000000010111100001010100101010001010110011000111111111001122212222211122112112121211111212111212122212112122121212122112212111212211111111111111111111", "positions_angstrom": [[7.004, 4.762, 8.874], [3.893, 3.523, 11.406], [4.81, 10.308, 12.854], [3.598, 9.88, 13.806], [0.617, 8.298, 5.577], [5.634, 7.336, 8.257], [5.33, 4.286, 11.207], [6.863, 6.361, 8.707], [5.047, 6.313, 16.634], [8.092, 10.269, 7.653], [0.619, 5.64, 5.712], [4.791, 7.969, 9.466], [3.835, 1.949, 5.086], [0.667, 4.243, 6.542], [4.625, 6.351, 7.431], [8.202, 0.136, 6.058], [4.425, 3.103, 7.328], [7.179, 9.641, 5.246], [0.771, 4.534, 8.141], [8.822, 2.155, 8.287], [4.677, 1.736, 8.166], [5.716, 4.115, 9.622], [8.435, 2.931, 6.92], [2.571, 9.476, 9.602], [6.29, 3.774, 12.373], [3.17, 6.066, 11.368], [3.675, 1.924, 11.229], [1.352, 7.004, 6.172], [7.817, 1.752, 5.935], [5.42, 7.312, 5.085], [9.778, 3.491, 6.22], [4.677, 9.688, 11.344], [3.579, 0.453, 5.729], [10.204, 3.089, 10.347], [2.006, 3.444, 6.11], [3.759, 8.748, 10.431], [9.753, 10.49, 5.578], [1.272, 7.04, 7.806], [3.111, 7.7, 11.523], [5.799, 8.831, 5.651], [4.828, 1.411, 12.383], [2.869, 7.014, 5.624], [2.29, 1.493, 11.835], [7.788, 0.97, 8.701], [6.238, 1.427, 8.49], [0.658, 9.84, 6.074], [8.106, 4.514, 9.986], [2.009, 0.063, 5.52], [10.328, 5.826, 9.977], [0.725, 9.852, 7.683], [8.294, 0.888, 10.249], [9.718, 1.379, 12.235], [3.978, 0.544, 7.307], [3.627, 3.347, 5.932], [10.461, 8.378, 11.925], [0.465, 0.71, 9.835], [5.976, 8.555, 7.244], [4.214, 4.76, 5.333], [7.401, 4.099, 7.443], [2.589, 5.418, 12.765], [8.945, 8.495, 12.443], [3.978, 1.657, 9.648], [9.552, 4.546, 10.636], [1.105, 5.873, 8.984], [9.835, 1.529, 10.639], [4.781, 5.815, 11.371], [0.977, 9.767, 9.322], [9.638, 4.983, 16.529], [4.566, 9.791, 5.168], [4.319, 6.324, 5.828], [0.181, 8.714, 10.298], [2.418, 5.755, 9.949], [6.871, 4.515, 22.383], [9.459, 2.762, 23.482], [4.208, 9.764, 23.475], [2.574, 4.481, 18.461], [9.461, 9.761, 23.479], [8.312, 1.015, 23.907], [5.462, 6.263, 21.899], [2.741, 6.264, 22.094], [1.625, 4.515, 22.386], [5.278, 6.425, 19.677], [7.221, 9.961, 17.236], [0.0, 2.599, 19.842], [9.458, 6.26, 23.481], [5.502, 4.517, 23.858], [9.548, 9.109, 18.425], [1.246, 6.101, 18.178], [0.252, 8.017, 23.848], [1.403, 1.089, 20.366], [6.345, 2.352, 15.054], [1.625, 8.015, 22.378], [0.909, 1.307, 16.122], [8.311, 4.515, 23.91], [2.273, 4.097, 16.448], [0.252, 4.51, 23.856], [8.923, 0.329, 14.781], [9.486, 0.964, 19.424], [3.0, 8.625, 17.743], [2.565, 1.345, 17.388], [3.619, 2.567, 18.686], [6.874, 8.01, 22.38], [3.986, 4.766, 20.084], [2.738, 2.767, 22.098], [6.374, 2.595, 18.361], [1.624, 10.128, 18.242], [5.381, 5.464, 15.332], [0.214, 2.757, 21.9], [5.161, 3.192, 19.837], [7.992, 6.261, 22.088], [6.812, 7.836, 20.01], [5.459, 2.773, 21.898], [6.875, 1.015, 22.38], [2.738, 9.765, 22.086], [0.343, 9.886, 19.777], [5.501, 1.016, 23.847], [0.588, 5.178, 13.26], [7.758, 8.215, 18.168], [8.312, 8.007, 23.907], [1.369, 4.506, 20.254], [7.987, 2.766, 22.093], [3.062, 8.018, 23.905], [9.105, 2.566, 17.124], [4.209, 2.766, 23.484], [0.966, 7.963, 20.24], [1.622, 1.014, 22.38], [3.803, 1.831, 15.892], [3.061, 1.013, 23.906], [0.606, 6.939, 12.261], [0.21, 9.766, 21.894], [5.502, 8.015, 23.851], [10.384, 6.886, 16.657], [0.357, 3.401, 16.242], [3.061, 4.518, 23.915], [4.21, 6.265, 23.484], [0.052, 6.092, 19.814], [5.461, 9.76, 21.891], [8.72, 7.897, 16.13], [0.565, 3.378, 14.235], [6.575, 4.657, 20.085], [0.217, 6.26, 21.901], [0.605, 6.301, 14.847], [0.252, 1.01, 23.854], [7.984, 9.762, 22.098], [8.051, 8.979, 14.288], [9.076, 6.583, 18.496], [9.462, 4.69, 12.233], [4.151, 7.63, 16.29], [2.41, 7.898, 14.164], [9.348, 0.434, 16.991], [1.133, 2.852, 18.219], [5.774, 1.12, 16.798], [7.504, 1.838, 13.2], [9.366, 4.269, 19.695], [0.891, 9.306, 12.928], [4.324, 5.421, 17.802], [4.453, 3.558, 14.484], [6.284, 10.098, 13.51], [1.481, 8.227, 16.357], [6.359, 6.675, 17.631], [3.853, 7.717, 19.273], [1.022, 0.975, 13.664], [4.019, 10.316, 17.502], [8.015, 4.3, 18.02]]}, "structure_after_r2SCAN": {"cell_angstrom": [10.5, 10.5, 29.0], "elements": "Si O Si O O Si Si O Si O O O O Si O Si O O O O Si O Si O O Si Si Si O O O O Si O O Si O O O Si O O O Si O Si O O O O O O O Si Si O O O O O O O Si Si Si O Si O O Si O O Hf Hf Hf Hf Hf O O O Hf Hf O Hf Hf O O O O O O Hf O O O O O O Hf Hf O Hf O O O O O O Hf O O O Hf O Hf O Hf Hf O O O O O Hf O Hf O O O O O Hf Hf O Hf Hf O O O O O O O O Sm O O O La Sm O Sm La O O O La O O O O La O Sm", "tags": "11110010100100000000010111100001010100101010001010110011000111111111001122212222211122112112121211111212111212122212112122121212122112212111212211111111111111111111", "positions_angstrom": [[6.965, 4.759, 8.855], [3.786, 3.679, 11.316], [4.789, 10.51, 12.77], [3.548, 10.069, 13.681], [0.617, 8.298, 5.577], [5.634, 7.336, 8.257], [5.237, 4.412, 11.103], [6.863, 6.361, 8.707], [5.103, 6.592, 16.455], [8.092, 10.269, 7.653], [0.619, 5.64, 5.712], [4.795, 8.04, 9.431], [3.835, 1.949, 5.086], [0.667, 4.243, 6.542], [4.625, 6.351, 7.431], [8.202, 0.136, 6.058], [4.425, 3.103, 7.328], [7.179, 9.641, 5.246], [0.771, 4.534, 8.141], [8.822, 2.155, 8.287], [4.677, 1.736, 8.166], [5.629, 4.153, 9.539], [8.435, 2.931, 6.92], [2.611, 9.615, 9.577], [6.189, 3.95, 12.289], [3.12, 6.207, 11.323], [3.596, 2.078, 11.155], [1.352, 7.004, 6.172], [7.817, 1.752, 5.935], [5.42, 7.312, 5.085], [9.778, 3.491, 6.22], [4.746, 9.799, 11.293], [3.579, 0.453, 5.729], [10.185, 3.186, 10.3], [2.006, 3.444, 6.11], [3.801, 8.873, 10.384], [9.753, 10.49, 5.578], [1.272, 7.04, 7.806], [3.117, 7.842, 11.467], [5.799, 8.831, 5.651], [4.749, 1.591, 12.286], [2.869, 7.014, 5.624], [2.205, 1.639, 11.724], [7.788, 0.97, 8.701], [6.238, 1.427, 8.49], [0.658, 9.84, 6.074], [8.008, 4.454, 10.01], [2.009, 0.063, 5.52], [10.177, 5.887, 9.846], [0.725, 9.852, 7.683], [8.307, 0.917, 10.242], [9.738, 1.487, 12.17], [3.978, 0.544, 7.307], [3.627, 3.347, 5.932], [10.458, 8.428, 11.797], [0.477, 0.821, 9.754], [5.976, 8.555, 7.244], [4.214, 4.76, 5.333], [7.401, 4.099, 7.443], [2.63, 5.599, 12.778], [8.918, 8.468, 12.232], [3.953, 1.723, 9.618], [9.477, 4.613, 10.589], [1.036, 5.897, 8.965], [9.845, 1.616, 10.576], [4.727, 5.948, 11.233], [1.014, 9.872, 9.29], [9.716, 5.23, 16.314], [4.566, 9.791, 5.168], [4.319, 6.324, 5.828], [0.199, 8.816, 10.206], [2.316, 5.812, 9.967], [6.946, 4.841, 22.188], [9.534, 3.088, 23.287], [4.283, 10.09, 23.28], [2.648, 4.779, 18.247], [9.536, 10.087, 23.284], [8.387, 1.341, 23.712], [5.537, 6.588, 21.704], [2.815, 6.59, 21.899], [1.7, 4.841, 22.191], [5.333, 6.711, 19.508], [7.247, 10.173, 17.117], [0.082, 2.911, 19.65], [9.533, 6.586, 23.286], [5.577, 4.843, 23.663], [9.525, 9.386, 18.449], [1.33, 6.419, 17.994], [0.327, 8.343, 23.653], [1.514, 1.412, 20.156], [6.382, 2.708, 14.922], [1.7, 8.341, 22.183], [0.99, 1.56, 15.962], [8.385, 4.841, 23.715], [2.308, 4.489, 16.224], [0.326, 4.836, 23.661], [8.916, 0.549, 14.612], [9.554, 1.284, 19.326], [2.991, 8.872, 17.591], [2.619, 1.587, 17.239], [3.707, 2.875, 18.45], [6.949, 8.336, 22.185], [4.034, 5.071, 19.9], [2.813, 3.093, 21.903], [6.45, 2.852, 18.253], [1.587, 10.387, 18.015], [5.42, 5.811, 15.11], [0.288, 3.083, 21.705], [5.209, 3.495, 19.66], [8.067, 6.586, 21.893], [6.854, 8.122, 19.872], [5.534, 3.099, 21.704], [6.95, 1.34, 22.185], [2.812, 10.091, 21.892], [0.408, 10.195, 19.63], [5.576, 1.342, 23.652], [0.571, 5.351, 13.142], [7.799, 8.481, 18.048], [8.387, 8.333, 23.712], [1.454, 4.819, 20.058], [8.062, 3.092, 21.898], [3.136, 8.344, 23.71], [9.195, 2.814, 16.974], [4.283, 3.092, 23.289], [1.094, 8.278, 20.047], [1.697, 1.34, 22.185], [3.779, 2.077, 15.696], [3.136, 1.339, 23.711], [0.663, 6.99, 11.992], [0.285, 10.092, 21.699], [5.577, 8.341, 23.656], [10.436, 7.125, 16.477], [0.42, 3.636, 16.073], [3.136, 4.844, 23.72], [4.285, 6.591, 23.289], [0.139, 6.392, 19.626], [5.536, 10.086, 21.696], [8.823, 8.226, 16.048], [0.608, 3.547, 14.082], [6.625, 4.962, 19.907], [0.292, 6.586, 21.706], [0.522, 6.612, 14.608], [0.327, 1.336, 23.659], [8.059, 10.088, 21.903], [8.05, 9.114, 14.105], [9.154, 6.852, 18.311], [9.41, 4.814, 12.181], [4.151, 7.883, 16.16], [2.47, 8.031, 14.047], [9.455, 0.616, 16.836], [1.23, 3.155, 18.017], [5.831, 1.374, 16.644], [7.538, 2.101, 13.104], [9.462, 4.584, 19.526], [0.805, 9.348, 12.877], [4.445, 5.639, 17.61], [4.432, 3.853, 14.345], [6.247, 10.376, 13.469], [1.498, 8.473, 16.178], [6.414, 6.975, 17.436], [3.904, 7.973, 19.084], [1.042, 1.069, 13.575], [4.02, 10.548, 17.36], [8.035, 4.608, 17.818]]}, "notes_on_the_results": {"known_limit": "Where our DFT code holds a lanthanide's 4f shell in the core, it uses pslibrary's PAW files with an added f projector. That projector was set by agreement with VASP, so a repeat in VASP isn't wholly independent. "}, "run_times": ["melt and quench of 2 cells with the learned potential PET-MAD, 64 runs (164 atoms): 2,513 to 6,662 s each on 4 vCPUs (AMD EPYC, Intel Xeon).", "r²SCAN relaxation in our DFT code, 128 runs (164 atoms): 166 to 1,082 s each on 16 vCPUs (AMD EPYC, Intel Xeon).", "HSE06 single point in our DFT code, 4 runs (164 atoms): 564 to 1,004 s each on 16 vCPUs (AMD EPYC, Intel Xeon)."]}